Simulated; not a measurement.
{"title": "First ligand exchange, on hydroxylated monoclinic ZrO₂(-111), with 2.3 terminal OH, 2.3 bridging OH and 2.3 H₂O per nm²: InMe₃ binds at O–H and loses Me as CH₄", "sort": "first ligand exchange", "process": "Steps of this sort occur in a precursor's half-cycle of atomic layer deposition. These molecules and this surface are one of many combinations that were calculated for comparison, and need not be a working process.", "equation": "O–H* + InMe₃ → O–InMe₂* + CH₄", "notation": "A star marks what is bound to the surface. Me is methyl.", "surface": "hydroxylated monoclinic ZrO₂(-111), with 2.3 terminal OH, 2.3 bridging OH and 2.3 H₂O per nm²", "molecules": ["InMe₃, trimethylindium (TMIn)", "CH₄, methane"], "series": [{"series": "on several surfaces: InMe₃ binds at X–H and loses Me as CH₄", "what_changes": "the surface", "here": "hydroxylated monoclinic ZrO₂(-111), with 2.3 terminal OH, 2.3 bridging OH and 2.3 H₂O per nm²"}, {"series": "on hydroxylated monoclinic ZrO₂(-111), with 2.3 terminal OH, 2.3 bridging OH and 2.3 H₂O per nm²: MMe₃ binds at O–H and loses Me as CH₄", "what_changes": "the central atom M", "here": "In"}], "method": {"slab": "The slab was cut from the bulk crystal, with 3 trilayers, of which the lowest is held. Water was partly split on it, at places that were sought with the learned potential PET-MAD and ranked in r²SCAN+rVV10. Its back has the same ending, which is held too. The cell has r²SCAN+rVV10's own lattice constants. For this record DFT relaxed all but the 54 held atoms of the slab's 144 (Zr₃₆H₂₄O₈₄), in a periodic cell of 11.97 by 12.18 Å at 114° (1.33 nm²) that is 27.5 Å high.", "dft": "Plane-wave PAW DFT in our DFT code, with a cutoff of 540 eV (around which the plane waves fade out), the Γ point alone, Gaussian smearing of 0.01 eV and a dipole correction. Each gas is one molecule in a box, at the same cutoff. Structures were converged on r²SCAN+rVV10's own forces, to 0.03 eV/Å unless a doubt says otherwise, by our optimiser, in which a learned potential only chooses the next point. Each energy is then a single point with a search for lower electronic states, magnetic ones included. The values in HSE06-D3(BJ), rev-vdW-DF2, RPBE and ωB97M-V are such single points on r²SCAN+rVV10's structures, and not those methods' own minima or saddles. RPBE has no dispersion term, so can put a state that dispersion binds, as it does a large adsorbed molecule, far too high.", "search": "Paths were searched with the potential PET-MAD (PET-MAD-S 1.6, learned from r²SCAN without spin), with D3(BJ) added. From 30 choices of reacting atoms it relaxed 224 poses with the bonds half made, tried to climb from 32 of them to saddles, and drove the bonds from 20 other starts, and found 50 paths, repeats included. The choices were of these sorts: at an OH₂ bonded to one Zr, with that group's own hydrogen; at an OH bonded to one Zr, with that group's own hydrogen; at an OH bonded to two Zr, with that group's own hydrogen; at an OH₂ bonded to one Zr, with the proton of a neighbour, an OH bonded to one Zr; at an OH bonded to two Zr, with the proton of a neighbour, an OH bonded to one Zr; at an OH bonded to one Zr, with the proton of a neighbour, an OH₂ bonded to one Zr; at an OH bonded to one Zr, with the proton of a neighbour, an OH bonded to two Zr; at an OH bonded to one Zr, with that group's own hydrogen, from a start that also touches an OH₂ bonded to one Zr; and 4 more. A second learned potential made 192 further searches for saddles and relaxed 200 poses of the adsorbed gas. 10 of the lowest paths were then tried in DFT. The record gives one that runs downhill from the gas if there is one, and otherwise the lowest, preferring those without side reactions. Each saddle has a negative curvature in DFT, and was followed down on both sides. A lower path, or another reaction altogether, may exist. Any barrier between the gas and the path's start wasn't searched for in DFT.", "zero_point_terms": "They are harmonic, from the vibrations of 20 atoms at and around the reacting bonds, with all the others held. Each is for r²SCAN+rVV10's own states, and needn't suit a method whose value is between others.", "warnings": "The optimiser's points go through the program's interface for dynamics, which can warn of a trajectory's energy whenever the search jumps to an unrelated structure. A real change of electronic state at a given structure shows against its single point, and is then listed as a doubt."}, "known_errors": ["This sort of step missed our check against measurements. Against 4 measured apparent activation energies, of silanes with silica's OH and of water with Al–CH₃, with zero-point terms added, r²SCAN+rVV10 was off by 0.27 eV on average (31% of their mean size), and too low in 2. On the same structures the error was 0.26 eV (30%) in HSE06-D3(BJ), 0.28 eV (33%) in rev-vdW-DF2, 0.48 eV (56%) in RPBE. Of 5 differences over 0.3 eV between those cases, r²SCAN+rVV10 had the right sign in 3, and was off by 0.45 eV (55%) on average. One reference was measured in supercritical CO₂, and one is our slope through two measured rates. No barrier of a metal precursor, or on a nitride, was checked. As a rough test of energies, one molecule's ligand exchanges in r²SCAN+rVV10 released this share of a whole cycle's measured heat, which includes the film's condensation: 72% for Al₂O₃.", "In 97 random steps of this kind, searched with one potential, a second search with twice the tries found a path more than 0.1 eV lower, or one with no barrier, in 16, where barriers averaged 0.9 eV. Three slower ones hadn't ended, and neither search can find a mechanism that wasn't among its routes.", "On our structures, mostly of non-metals, VASP's single points repeated 133 of r²SCAN+rVV10's barriers to 0.008 eV on average (1% of their mean size), and 159 reaction energies to 0.012 eV (1%). A finer k-mesh moved such values by under 0.01 eV on average (under 1%), and by 0.17 eV at most.", "Energies are electronic ones, extrapolated to no smearing, with no zero-point, thermal or entropy terms and no spin–orbit coupling. They hold for this slab and coverage, and the slab's size wasn't varied for this case."], "reacting_bonds": {"site_and_mechanism": "at an OH₂ bonded to one Zr, with the proton of a neighbour, an OH bonded to one Zr", "bonds_to_form": ["H144–C146", "In145–O135"], "bonds_to_break": ["O130–H144", "In145–C146"]}, "outcome": "One saddle was found on the path.", "values": [{"quantity": "barrier", "definition": "The energy of the saddle less that of the adsorbed complex. The path itself starts 0.06 eV above the latter, and no barrier between those two was calculated.", "eV": {"r²SCAN+rVV10": 0.61, "HSE06-D3(BJ)": 0.7, "rev-vdW-DF2": 0.57, "RPBE": 0.53, "ωB97M-V": 0.77}, "agreement": "The slab's 4 methods with dispersion span 0.20 eV, or 33% of r²SCAN+rVV10's value.", "zero_point_term_to_add_eV": {"r²SCAN+rVV10": -0.12}}, {"quantity": "saddle's energy from the gas", "definition": "The energy of the saddle less that of the reactants apart. It's negative where the saddle lies below the gas's level.", "eV": {"r²SCAN+rVV10": -0.54, "HSE06-D3(BJ)": -0.47, "rev-vdW-DF2": -0.24, "RPBE": 0.82, "ωB97M-V": -0.35}, "agreement": "The slab's 4 methods with dispersion agree on the sign, and span 0.30 eV, or 56% of r²SCAN+rVV10's value. RPBE, without dispersion, has the opposite sign to r²SCAN+rVV10.", "zero_point_term_to_add_eV": {"r²SCAN+rVV10": -0.06}}, {"quantity": "reverse barrier", "definition": "The energy of the saddle less that of the path's end.", "eV": {"r²SCAN+rVV10": 1.92, "HSE06-D3(BJ)": 2.0, "rev-vdW-DF2": 1.89, "RPBE": 2.05, "ωB97M-V": 2.09}, "agreement": "The slab's 4 methods with dispersion span 0.20 eV, or 10% of r²SCAN+rVV10's value.", "zero_point_term_to_add_eV": {"r²SCAN+rVV10": -0.11}}, {"quantity": "largest rise", "definition": "Each method's own largest rise from one state to a later one, between the reactants and the products, among the states that it calculated. In r²SCAN+rVV10 it's from the adsorbed complex to the saddle.", "eV": {"r²SCAN+rVV10": 0.61, "HSE06-D3(BJ)": 0.7, "rev-vdW-DF2": 0.57, "RPBE": 0.82, "ωB97M-V": 0.77}, "agreement": "The slab's 4 methods with dispersion span 0.20 eV, or 33% of r²SCAN+rVV10's value.", "zero_point_term_to_add_eV": {"r²SCAN+rVV10": -0.12}}, {"quantity": "adsorption energy", "definition": "The energy of the adsorbed complex less that of the reactants apart. It's negative where the gas binds. The value includes a change of the surface's own, in which O135–H136 parted. Only places near the reacting sites were searched.", "eV": {"r²SCAN+rVV10": -1.15, "HSE06-D3(BJ)": -1.17, "rev-vdW-DF2": -0.82, "RPBE": 0.3, "ωB97M-V": -1.12}, "agreement": "The slab's 4 methods with dispersion agree on the sign, and span 0.35 eV, or 30% of r²SCAN+rVV10's value. RPBE, without dispersion, has the opposite sign to r²SCAN+rVV10.", "zero_point_term_to_add_eV": {"r²SCAN+rVV10": 0.06}}, {"quantity": "reaction energy", "definition": "The energy of the products apart less that of the reactants apart. It's negative where the step releases energy. The surface after was relaxed from this path's end, and may not be in its lowest form.", "eV": {"r²SCAN+rVV10": -2.26, "HSE06-D3(BJ)": -2.23, "rev-vdW-DF2": -1.98, "RPBE": -1.35, "ωB97M-V": -2.23}, "agreement": "The slab's 4 methods with dispersion agree on the sign, and span 0.28 eV, or 12% of r²SCAN+rVV10's value. RPBE, without dispersion, has the same sign as r²SCAN+rVV10.", "zero_point_term_to_add_eV": {"r²SCAN+rVV10": 0.02}}, {"quantity": "reaction energy before anything leaves", "definition": "The energy of the path's end less that of the reactants apart.", "eV": {"r²SCAN+rVV10": -2.45, "HSE06-D3(BJ)": -2.47, "rev-vdW-DF2": -2.14, "RPBE": -1.23, "ωB97M-V": -2.44}, "agreement": "The slab's 4 methods with dispersion agree on the sign, and span 0.33 eV, or 13% of r²SCAN+rVV10's value. RPBE, without dispersion, has the same sign as r²SCAN+rVV10.", "zero_point_term_to_add_eV": {"r²SCAN+rVV10": 0.05}}, {"quantity": "desorption energy of what leaves", "definition": "The energy of the products apart less that of the path's end. It includes the surface's relaxation afterwards, and no barrier to it was searched for.", "eV": {"r²SCAN+rVV10": 0.2, "HSE06-D3(BJ)": 0.23, "rev-vdW-DF2": 0.16, "RPBE": -0.12, "ωB97M-V": 0.21}, "agreement": "The slab's 4 methods with dispersion agree on the sign, and span 0.07 eV, or 35% of r²SCAN+rVV10's value. RPBE, without dispersion, has the opposite sign to r²SCAN+rVV10.", "zero_point_term_to_add_eV": {"r²SCAN+rVV10": -0.03}}], "rate_constants": {"about": "log₁₀ of rates in s⁻¹ over one saddle at one site, by harmonic transition-state theory. Each takes its method's energies, and r²SCAN+rVV10's quantum vibrations of the atoms that the zero-point terms cover, with those under 50 cm⁻¹ raised to that. The spread is that of the methods with dispersion. It isn't the whole error, since tunnelling, other paths, anharmonic motion and the other atoms' entropy are left out. None is given where a barrier is too low for the theory, or from a molecule that the method binds by under 3kT. They haven't been checked against measurements, and aren't rates of growth or etching.", "tables": [{"of": "From the gas over the saddle. It's for a free site and an ideal gas at 1 Torr, and holds while adsorbed molecules mostly desorb again. None is given where they would mostly fill the site.", "rates": [{"celsius": 100, "log10_per_second": {"r²SCAN+rVV10": null, "HSE06-D3(BJ)": null, "rev-vdW-DF2": 3.1, "RPBE": -11.3, "ωB97M-V": null}}, {"celsius": 200, "log10_per_second": {"r²SCAN+rVV10": null, "HSE06-D3(BJ)": null, "rev-vdW-DF2": 2.3, "RPBE": -9.1, "ωB97M-V": 3.5}}, {"celsius": 300, "log10_per_second": {"r²SCAN+rVV10": 4.4, "HSE06-D3(BJ)": 3.8, "rev-vdW-DF2": 1.8, "RPBE": -7.6, "ωB97M-V": 2.8}, "spread_in_decades": 2.6}, {"celsius": 400, "log10_per_second": {"r²SCAN+rVV10": 3.7, "HSE06-D3(BJ)": 3.2, "rev-vdW-DF2": 1.5, "RPBE": -6.5, "ωB97M-V": 2.3}, "spread_in_decades": 2.2}]}, {"of": "From the adsorbed complex over the saddle. The molecule can desorb instead, so this doesn't rank gases by how readily they react.", "rates": [{"celsius": 100, "log10_per_second": {"r²SCAN+rVV10": 6.1, "HSE06-D3(BJ)": 5.0, "rev-vdW-DF2": 6.6, "RPBE": null, "ωB97M-V": 4.0}, "spread_in_decades": 2.6}, {"celsius": 200, "log10_per_second": {"r²SCAN+rVV10": 7.6, "HSE06-D3(BJ)": 6.7, "rev-vdW-DF2": 8.0, "RPBE": null, "ωB97M-V": 5.9}, "spread_in_decades": 2.1}, {"celsius": 300, "log10_per_second": {"r²SCAN+rVV10": 8.6, "HSE06-D3(BJ)": 7.8, "rev-vdW-DF2": 8.9, "RPBE": null, "ωB97M-V": 7.2}, "spread_in_decades": 1.7}, {"celsius": 400, "log10_per_second": {"r²SCAN+rVV10": 9.3, "HSE06-D3(BJ)": 8.6, "rev-vdW-DF2": 9.5, "RPBE": null, "ωB97M-V": 8.1}, "spread_in_decades": 1.4}]}, {"of": "Backwards from the path's end over the saddle. The molecule can desorb instead, so this doesn't rank gases by how readily they react.", "rates": [{"celsius": 100, "log10_per_second": {"r²SCAN+rVV10": -13.3, "HSE06-D3(BJ)": -14.4, "rev-vdW-DF2": -13.0, "RPBE": null, "ωB97M-V": -15.6}, "spread_in_decades": 2.6}, {"celsius": 200, "log10_per_second": {"r²SCAN+rVV10": -8.2, "HSE06-D3(BJ)": -9.1, "rev-vdW-DF2": -8.0, "RPBE": null, "ωB97M-V": -10.0}, "spread_in_decades": 2.0}, {"celsius": 300, "log10_per_second": {"r²SCAN+rVV10": -4.9, "HSE06-D3(BJ)": -5.6, "rev-vdW-DF2": null, "RPBE": null, "ωB97M-V": -6.4}}, {"celsius": 400, "log10_per_second": {"r²SCAN+rVV10": null, "HSE06-D3(BJ)": -3.2, "rev-vdW-DF2": null, "RPBE": null, "ωB97M-V": -3.9}}]}]}, "notes": ["A separate search over sites and conformers found no product of this equation alone that lies more than 0.05 eV below this path's."], "states": {"about": "All of these are r²SCAN+rVV10's, unless a key names another method. An atom's number is its place in the cell, and a bonded neighbour is any atom within about 1.3 times the sum of the covalent radii, which at a saddle can be a mere contact. Energies count from the surface before the step, with any arriving gas far away. An imaginary wavenumber is from DFT's curvature along a direction that the optimiser's model gave, so its size is a lower limit. Stiff vibrations are the harmonic ones above 1300 cm⁻¹, of the atoms around the reacting bonds alone. A slab's gap and edges are those of the whole thin slab at its k-points, surface states and underside included, so they aren't the material's own. Where a molecule has no bound empty level, its LUMO is a state of its box. The dipole is the whole cell's, and is positive where its positive end is on top.", "in_order": [{"state": "the surface before the step", "is": "a minimum", "lengths_Å": {"O130–H144": 0.96}, "stiff_vibrations_per_cm": [1667, 2940, 3746, 3827], "bonded_neighbours_Å": {"O130": "H144 0.96, Zr103 2.11", "O135": "H141 0.97, H136 1.01, Zr114 2.32", "H144": "O130 0.96"}, "bader_charges_e": {"O130": -1.26, "O135": -1.24, "H144": 0.57}, "gap_eV": {"r²SCAN+rVV10": 4.49, "HSE06-D3(BJ)": 5.59}, "band_edges_from_the_vacuum_eV": {"r²SCAN+rVV10": {"highest_filled": -6.65, "lowest_empty": -2.16}, "HSE06-D3(BJ)": {"highest_filled": -7.36, "lowest_empty": -1.77}}, "dipole_e_Å": 0.0}, {"state": "the arriving gas", "is": "a molecule of InC₃H₉", "lengths_Å": {"In145–C146": 2.17}, "bonded_neighbours_Å": {"In145": "C146 2.17, C150 2.17, C154 2.17", "C146": "H149 1.09, H148 1.09, H147 1.09, In145 2.17"}, "bader_charges_e": {"In145": 1.23, "C146": -0.38}, "homo_lumo_gap_eV": {"r²SCAN+rVV10": 4.75, "HSE06-D3(BJ)": 5.39}}, {"state": "the adsorbed complex", "is": "a minimum off the path, the lowest that was found with the gas whole, which may lie at another site", "energy_eV": -1.15, "lengths_Å": {"In145–C146": 2.19, "In145–O135": 2.27, "H157–Zr116": 2.44}, "bonded_neighbours_Å": {"Zr116": "O92 2.01, O109 2.08, O95 2.14, O119 2.16, O122 2.20, O124 2.22", "O135": "H141 0.97, Zr114 2.25, In145 2.27", "In145": "C150 2.18, C146 2.19, C154 2.21, O135 2.27", "C146": "H147 1.09, H148 1.09, H149 1.10, In145 2.19", "H157": "C154 1.10"}, "bader_charges_e": {"Zr116": 2.67, "O135": -1.27, "In145": 1.35, "C146": -0.37, "H157": -0.07, "sum over the atoms from the gas": -0.03}, "gap_eV": {"r²SCAN+rVV10": 3.63, "HSE06-D3(BJ)": 4.54}, "dipole_e_Å": -0.09, "other_bonds_since_the_reactants": "O130–H136 formed, and O135–H136 parted"}, {"state": "the path's start", "is": "a minimum", "energy_eV": -1.09, "lengths_Å": {"H144–C146": 2.38, "In145–O135": 2.28, "O130–H144": 0.96, "In145–C146": 2.21}, "other_bonds_since_the_reactants": "O130–H136 formed, and O135–H136 parted"}, {"state": "the saddle", "is": "a saddle", "energy_eV": -0.54, "lengths_Å": {"H144–C146": 1.41, "In145–O135": 2.17, "O130–H144": 1.23, "In145–C146": 2.45}, "angles_deg": {"O130–H144–C146": 165, "In145–C146–H144": 72, "C146–In145–O135": 112}, "imaginary_wavenumber_per_cm": 1063, "bonded_neighbours_Å": {"O130": "H136 0.97, H144 1.23, Zr103 2.18", "O135": "H141 0.96, In145 2.17, Zr114 2.20", "H144": "O130 1.23", "In145": "C154 2.15, C150 2.17, C146 2.45, O135 2.17", "C146": "H148 1.09, H147 1.10, H149 1.10, In145 2.45"}, "bader_charges_e": {"O130": -1.24, "O135": -1.27, "H144": 0.46, "In145": 1.42, "C146": -0.46}, "gap_eV": {"r²SCAN+rVV10": 4.21, "HSE06-D3(BJ)": 5.16}, "dipole_e_Å": 0.12, "other_bonds_since_the_reactants": "O130–H136 formed, and O135–H136 parted"}, {"state": "the path's end", "is": "a minimum", "energy_eV": -2.45, "lengths_Å": {"H144–C146": 1.09, "In145–O135": 2.14, "O130–H144": 3.66, "In145–C146": 4.98}, "bonded_neighbours_Å": {"O130": "H136 0.97, Zr103 2.20, In145 2.21", "O135": "H141 0.97, In145 2.14, Zr114 2.18", "H144": "C146 1.09", "In145": "O135 2.14, O130 2.21, C154 2.15, C150 2.16", "C146": "H144 1.09, H148 1.09, H147 1.09, H149 1.09"}, "bader_charges_e": {"O130": -1.27, "O135": -1.26, "H144": 0.02, "In145": 1.47, "C146": 0.0}, "gap_eV": {"r²SCAN+rVV10": 4.37, "HSE06-D3(BJ)": 5.3}, "dipole_e_Å": 0.07, "other_bonds_since_the_reactants": "O130–H136 and O130–In145 formed, and O135–H136 parted"}, {"state": "the surface after the step", "is": "a minimum", "lengths_Å": {"In145–O135": 2.14}, "bonded_neighbours_Å": {"O130": "H136 0.97, Zr103 2.19, In145 2.21", "O135": "H141 0.97, In145 2.14, Zr114 2.18", "In145": "O135 2.14, O130 2.21, C154 2.15, C150 2.16"}, "bader_charges_e": {"O130": -1.28, "O135": -1.26, "In145": 1.47}, "gap_eV": {"r²SCAN+rVV10": 4.38, "HSE06-D3(BJ)": 5.31}, "band_edges_from_the_vacuum_eV": {"r²SCAN+rVV10": {"highest_filled": -6.43, "lowest_empty": -2.05}, "HSE06-D3(BJ)": {"highest_filled": -6.97, "lowest_empty": -1.66}}, "dipole_e_Å": 0.08, "other_bonds_since_the_reactants": "O130–H136 and O130–In145 formed, and O135–H136 parted"}, {"state": "the leaving gas", "is": "a molecule of CH₄", "lengths_Å": {"H144–C146": 1.09}, "bonded_neighbours_Å": {"H144": "C146 1.09", "C146": "H147 1.09, H149 1.09, H148 1.09, H144 1.09"}, "bader_charges_e": {"H144": -0.01, "C146": 0.02}, "homo_lumo_gap_eV": {"r²SCAN+rVV10": 9.74, "HSE06-D3(BJ)": 10.18}}]}, "structures": {"about": "Positions in Å of the reacting groups and the atoms that hold them, with the vacuum along +z. The slab is periodic in its plane, so two bonded atoms may be printed a cell apart. The minima and saddles are r²SCAN+rVV10's.", "the path's start": "Zr103 2.04 5.77 14.78; Zr114 -1.11 7.06 15.08; O130 2.07 6.70 16.85; O135 -0.48 7.04 17.21; H136 1.11 6.92 17.08; H141 -0.63 7.91 17.59; H144 2.43 6.17 17.57; In145 -0.76 5.45 18.82; C146 1.30 4.68 19.04; H147 1.28 3.82 19.72; H148 1.97 5.41 19.50; H149 1.77 4.33 18.12; C150 -2.16 3.86 18.22; H151 -2.43 3.36 19.16; H152 -1.76 3.04 17.61; H153 -3.07 4.26 17.78; C154 -1.55 6.89 20.24; H155 -1.74 6.43 21.21; H156 -0.85 7.72 20.40; H157 -2.49 7.30 19.88", "the saddle": "Zr103 2.05 5.77 14.82; Zr114 -1.12 7.05 15.08; O130 2.14 6.53 16.87; O135 -0.63 7.14 17.22; H136 1.38 7.13 16.95; H141 -0.60 8.06 17.51; H144 1.84 5.66 17.69; In145 -0.32 5.68 18.79; C146 1.86 4.58 18.59; H147 1.25 3.78 19.02; H148 2.48 4.97 19.41; H149 2.54 4.05 17.91; C150 -1.76 4.08 18.47; H151 -2.05 3.67 19.44; H152 -1.33 3.26 17.90; H153 -2.64 4.49 17.97; C154 0.14 6.99 20.43; H155 0.48 6.43 21.30; H156 0.93 7.67 20.13; H157 -0.74 7.58 20.72", "the path's end": "Zr103 2.00 5.72 14.85; Zr114 -1.15 7.02 15.10; O130 1.80 5.17 16.97; O135 -0.75 7.17 17.24; H136 2.69 5.13 17.34; H141 -0.36 8.04 17.34; H144 2.63 1.87 18.35; In145 0.28 5.74 18.46; C146 2.03 1.09 18.81; H147 1.12 1.51 19.24; H148 2.61 0.60 19.60; H149 1.76 0.36 18.05; C150 -1.18 4.15 18.58; H151 -1.58 4.09 19.59; H152 -0.76 3.18 18.32; H153 -2.01 4.41 17.92; C154 1.52 6.93 19.75; H155 2.31 6.33 20.20; H156 1.97 7.72 19.16; H157 0.94 7.38 20.56"}, "notes_on_the_results": {"doubts": ["By the adsorbed complex, O135–H136 parted too. The equation doesn't show that, and the energies include it."]}, "run_times": ["search for the step's paths with the learned potential PET-MAD and D3(BJ) (157 atoms): 4,429 s on 16 vCPUs (Intel Xeon).", "first guesses at the step's saddles with the learned potential PET-MAD and D3(BJ) (157 atoms): 519 s on 16 vCPUs (Intel Xeon).", "searches for saddles and their ends with a learned potential, and not DFT, 3 runs (157 atoms): 43 to 173 s each on one shared H100.", "turning groups about their bonds, with no energies: 4 s on 4 vCPUs (AMD EPYC).", "relaxations with a learned potential, and not DFT, 2 runs (152 to 157 atoms): 43 to 48 s each on one shared H100.", "checks of the proposed structures with the learned potential PET-MAD and D3(BJ), 2 runs (157 atoms): 47 to 557 s each on 8 vCPUs (AMD EPYC, Intel Xeon).", "r²SCAN+rVV10 relaxation in our DFT code, with the learned potential PET-MAD choosing the steps, 10 runs (144 to 157 atoms): 51 to 184 s each on 16 vCPUs (AMD EPYC, Intel Xeon).", "r²SCAN+rVV10 single point in our DFT code, with a search for lower electronic states, 13 runs (144 to 157 atoms): 106 to 357 s each on 16 vCPUs (AMD EPYC, AMD EPYC 9755, Intel Xeon).", "r²SCAN+rVV10 relaxation of a molecule in our DFT code, with the learned potential PET-MAD choosing the steps, 3 runs (5 to 13 atoms): 15 to 48 s each on 8 vCPUs (AMD EPYC, Intel Xeon).", "r²SCAN+rVV10 single point of a molecule in our DFT code, with a search for lower electronic states, 3 runs (5 to 13 atoms): 17 to 27 s each on 8 vCPUs (AMD EPYC, AMD EPYC 9755).", "r²SCAN+rVV10 search for saddles and their ends in our DFT code, with the learned potential PET-MAD choosing the steps (157 atoms): 4,378 s on 16 vCPUs (Intel Xeon).", "search for the lowest product with the learned potential PET-MAD and D3(BJ) (157 atoms): 785 s on 16 vCPUs (AMD EPYC).", "rev-vdW-DF2 single point of a molecule in our DFT code, with a search for lower electronic states, 2 runs (5 to 13 atoms): 11 to 50 s each on 8 vCPUs (AMD EPYC, Intel Xeon).", "RPBE single point of a molecule in our DFT code, with a search for lower electronic states, 2 runs (5 to 13 atoms): 7 to 12 s each on 8 vCPUs (AMD EPYC).", "HSE06-D3(BJ) single point of a molecule in our DFT code, with a search for lower electronic states, 2 runs (5 to 13 atoms): 12 to 27 s each on 8 vCPUs (AMD EPYC).", "ωB97M-V single point of a molecule in our DFT code, with a search for lower electronic states, 2 runs (5 to 13 atoms): 30 to 71 s each on 8 vCPUs (AMD EPYC).", "rev-vdW-DF2 single point in our DFT code, with a search for lower electronic states (144 atoms): 216 s on 16 vCPUs (Intel Xeon).", "RPBE single point in our DFT code, with a search for lower electronic states (144 atoms): 30 s on 16 vCPUs (AMD EPYC).", "HSE06-D3(BJ) single point in our DFT code, with a search for lower electronic states (144 atoms): 39 s on one H100.", "ωB97M-V single point in our DFT code, with a search for lower electronic states (144 atoms): 50 s on one H100.", "rev-vdW-DF2 single points on 4 structures in our DFT code, with a search for lower electronic states (157 atoms): 229 s on 16 vCPUs (AMD EPYC).", "RPBE single points on 4 structures in our DFT code, with a search for lower electronic states (157 atoms): 173 s on 16 vCPUs (AMD EPYC).", "HSE06-D3(BJ) single points on 4 structures in our DFT code, with a search for lower electronic states (157 atoms): 2,142 s on 16 vCPUs (Intel Xeon).", "ωB97M-V single points on 4 structures in our DFT code, with a search for lower electronic states (157 atoms): 5,866 s on 16 vCPUs (AMD EPYC).", "r²SCAN+rVV10 force constants by finite differences in our DFT code, 5 runs (144 to 157 atoms): 366 to 2,908 s each on 16 vCPUs (AMD EPYC, Intel Xeon).", "r²SCAN+rVV10 force constants by finite differences in our DFT code, 2 runs (5 to 13 atoms): 54 to 747 s each on 8 vCPUs (AMD EPYC, Intel Xeon)."]}